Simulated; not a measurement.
{"formula": "PaSbH2", "space_group": "R-3m", "property": "band gap", "method": {"name": "HSE06, without phonons or spin–orbit coupling, but for the values that name the coupling", "program": "dft", "known_error": "In our three tests on gaps that end in an empty f level, HSE06 without spin–orbit coupling lay 0 to 1.1 eV above the measured optical gap."}, "notes": ["The change that spin–orbit coupling makes to the gap is from HSE06 made self-consistent with it.", "The remaining notes are on the crystal's structure and ground state.", "Few compounds of Pa have been made, so a missing competing phase is likelier than usual."], "values": {"band_gap_eV": 0.55, "gap_type": "direct", "valence_top_at": "Γ", "conduction_bottom_at": "Γ", "least_direct_gap_eV": 0.55, "band_gap_with_spin_orbit_eV": 0.26, "least_direct_gap_with_spin_orbit_eV": 0.26}, "structure": {"cell": {"a": 3.828, "c": 13.959}, "sites": [["Pa", "3a", 0, 0, 0], ["Sb", "3b", 0, 0, 0.5], ["H", "6c", 0, 0, 0.3025]], "relaxed_in": "r²SCAN", "starting_structure": "a calculated one from the Alexandria database"}, "ground_state": {"method": "r²SCAN", "program": "dft", "energy_above_hull_meV_per_atom": 0, "band_gap_eV": 0.38, "band_gap_with_spin_orbit_eV": 0.34, "magnetic_order": "none"}, "notes_on_the_results": {"notes": ["The coupling changes the ground state's gap by at most a third, and on average narrows its direct gaps by under a third of the least one, so the bands are taken not to be inverted by it."]}, "run_times": {"this_property": ["HSE06 single point with band energies (4 atoms, 245 k-points, bands at 4 k-points): 49 s on 16 vCPUs (Intel Xeon).", "HSE06 single point (4 atoms, 245 k-points): 19 s on 16 vCPUs (Intel Xeon).", "HSE06+SOC single point with band energies (4 atoms, 245 k-points, bands at 1 k-point): 91 s on 16 vCPUs (Intel Xeon).", "Together these used 42 vCPU-minutes."]}}